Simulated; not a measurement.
{"formula": "La9Ru4In5", "space_group": "I4/mmm", "property": "relaxed structure and formation energy", "method": {"name": "r²SCAN", "program": "dft", "known_error": "On alloys and other crystals with few anions or none in our tests, it missed measured formation enthalpies by 0.05 eV per atom and volumes by 1.5% on average. Its competing phases and elements may have used one too. Put on one zero, their energies agreed within 0.13 meV per atom in nine of ten, but about one magnetic run in fifty ended in another state."}, "notes": ["A learned potential took the relaxation's first steps, and DFT finished it. No distortion of lower symmetry was looked for, except any that an order of spins or orbitals brings, so the crystal may be unstable against one.", "The hull is built from a list of measured and predicted phases of these elements, in the same method. Most of those were relaxed by a learned potential and then loosely by DFT, which in a few left the potential's cell as it was.", "In our tests the cohesive energies of 22 transition metals missed by 0.4 eV per atom on average, and a compound carries its elements' errors in proportion.", "The states at the Fermi level are averaged over about 0.1 eV.", "A label such as La1 counts that element's sites, in the structure's order.", "The formation energy is relative to double hcp La, hcp Ru and tetragonal In.", "Our list of phases has no other structure of this formula, so none was compared."], "structure": {"cell": {"a": 10.884, "c": 8.368}, "sites": [["La", "2a", 0, 0, 0], ["La", "16n", 0, 0.2788, 0.3011], ["Ru", "8i", 0.3484, 0, 0], ["In", "2b", 0, 0, 0.5], ["In", "8h", 0.2196, 0.2196, 0]], "relaxed_in": "r²SCAN", "before_relaxation": {"source": "a calculated one from the Open Quantum Materials Database", "space_group": "I4/mmm", "cell": {"a": 10.814, "c": 8.426}, "sites": [["La", "2a", 0, 0, 0], ["La", "16n", 0, 0.2765, 0.3002], ["Ru", "8i", 0.3586, 0, 0], ["In", "2b", 0, 0, 0.5], ["In", "8h", 0.2193, 0.2193, 0]]}}, "values": {"formation_energy_eV_per_atom": -0.525, "energy_above_hull_meV_per_atom": 0, "cohesive_energy_eV_per_atom": 4.56, "band_gap_eV": 0.0, "states_at_fermi_level_per_eV_per_atom": 0.69, "unenhanced_sommerfeld_coefficient_mJ_per_K2_per_mol_of_atoms": 1.63, "density_g_per_cm3": 7.47, "volume_Å3_per_atom": 27.54, "magnetic_order": "none", "dimensions_of_bonding": 3, "is_polar": false, "nearest_neighbours_Å": {"La–Ru": 2.63, "Ru–In": 2.77, "La–In": 3.38}, "neighbours": {"La1": "6 In (4 at 3.38 and 2 at 4.18 Å), 4 Ru at 3.79 Å and 8 La at 3.94 Å", "La2": "3 Ru (1 at 2.63 and 2 at 3.36 Å), 4 La (1 at 3.33, 2 at 3.51 and 1 at 3.94 Å) and 5 In (1 at 3.46, 2 at 3.48 and 2 at 3.53 Å)", "Ru": "7 La (2 at 2.63, 4 at 3.36 and 1 at 3.79 Å), 2 In at 2.77 Å and 1 Ru at 3.30 Å", "In1": "10 La (8 at 3.46 and 2 at 4.18 Å)", "In2": "2 Ru at 2.77 Å (151° apart) and 9 La (1 at 3.38, 4 at 3.48 and 4 at 3.53 Å)"}, "lowest_mixture_of_other_formulas": [{"formula": "La3RuIn", "space_group": "P6_3/mmc", "share_of_atoms": 0.556, "formation_energy_eV_per_atom": -0.502, "structure_is_from": "OQMD"}, {"formula": "La3Ru2In3", "space_group": "C2/m", "share_of_atoms": 0.444, "formation_energy_eV_per_atom": -0.547, "structure_is_by_analogy": true}], "energy_above_that_mixture_meV_per_atom": -3}, "notes_on_the_results": {"notes": ["The relaxed crystal is itself among the listed phases, one from OQMD.", "No lower state came from starting with parallel spins. The first, coarse run had moments, which died in the relaxation."]}, "run_times": {"relaxation_and_ground_state": ["r²SCAN single point, 2 runs (18 atoms): 21 s (96 k-points, light settings) and 33 s (3×3×3 k-mesh, spin-polarised) on 4 vCPUs (AMD EPYC).", "r²SCAN single point, 3 runs (18 atoms): from 17 s (192 k-points) to 22 s (96 k-points, spin-polarised, light settings) on 16 vCPUs (AMD EPYC), summing to 56 s.", "r²SCAN relaxation, 2 runs (18 atoms, 96 k-points, spin-polarised, 4 steps): 32 to 42 s each on 16 vCPUs (AMD EPYC).", "r²SCAN single point with band energies (18 atoms, 96 k-points, bands at 59 k-points): 22 s on 16 vCPUs (AMD EPYC).", "Together these used 44 vCPU-minutes."]}}